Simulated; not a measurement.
{"material": "amorphous SiO₂/largely crystalline HfO₂ with an oxide layer of 75% Lu and 25% Al", "family": "dipole layers between amorphous silica and largely crystalline hafnia", "design": {"dopant": "Al", "codopant": "Lu", "share": 75}, "added_cations_1e14_per_cm2": {"Al": 1.81, "Lu": 5.44}, "method": "Learned potentials made this structure. NEP89 quenched the two films, and PET-MAD relaxed them, and then, with every mass set to 25 u, melted the middle of the stack at 5000 K, held it at 3200 K for 4.5 ps, cooled it to 1400 K in 9 ps and then to 100 K, and relaxed it. r²SCAN at 500 eV (PAW, Γ point, dipole correction) then relaxed it for up to 12 steps, towards 0.12 eV/Å. Atoms tagged 0 stayed where the potentials put them, and those tagged 2 moved as one body. The undoped stacks' and crystalline oxides' values were calculated beforehand in the DFT code, with the same PAW files. A threshold shift is the vacuum step of a blank, which is the same stack with a layer of HfO₂, less this stack's.", "check_against_measurements": "This method missed its check: for six elements, differences between mean shifts were 0.32 V off, where 0.25 was allowed and predicting no change gives 0.44. That supports a large change's direction, and not its size. The other quantities are unchecked. Measured with Al alone, in other stacks: +40 mV for each 10¹⁴/cm² (Suarez-Segovia et al., IEEE Electron Device Letters), and +0.12 V for 0.56 nm of its oxide (Zheng et al., IEEE Transactions on Electron Devices, 2022). No measured shift was compared for Lu.", "limits": "There is no silicon channel, gate metal or fixed charge, and the layer was put at the interface by hand. The potentials have no explicit long-range electrostatics. PET-MAD's energies favour large dipoles more than r²SCAN's do, so it probably exaggerates differences between layers. The slab's free faces can set its gap. The melt's height is fixed by an assumed volume for each oxide, which the added thickness mostly repeats.", "note": "This is one small glass. Its step scatters from glass to glass by 0.6 to 1.2 V, depending on the layer, so only the mean of many is a prediction. A state's shares are as the DFT code divides it among the atoms, and another division would give other shares.", "zero_of_the_shifts": "The blank only adds HfO₂ to HfO₂, which should shift nothing, yet its vacuum step lies 0.26 ± 0.05 V from that of the stack with no layer, for an unknown cause. So the zero of these shifts is unsure by about that much, and those from the blank were mostly more negative than the measured ones. This layer's mean shift is negative from the blank and positive from the stack with no layer, so the calculation doesn't show which way it moves a threshold.", "threshold_shift_of_all_cells_V": {"mean": -0.116, "standard_error": 0.075, "cells": 128, "mean_from_the_stack_with_no_layer": 0.149}, "r2SCAN": {"vacuum_step_hafnia_less_silica_eV": -3.214, "slab_gap_eV": 1.834, "highest_filled_state_shares": {"O": 0.93, "Si": 0.03, "Hf": 0.0, "Al": 0.0, "Lu": 0.04}, "lowest_empty_state_shares": {"O": 0.42, "Si": 0.0, "Hf": 0.58, "Al": 0.0, "Lu": 0.0}, "threshold_shift_V": 1.592, "largest_force_left_eV_per_angstrom": 0.107, "dopants": {"Al": {"effective_coordination_number": 4.4, "oxygen_bond_angstrom": 1.799, "share_of_its_oxygens_on_Si": 0.22, "share_of_its_oxygens_on_Hf": 0.67}, "Lu": {"effective_coordination_number": 4.86, "oxygen_bond_angstrom": 2.183, "share_of_its_oxygens_on_Si": 0.46, "share_of_its_oxygens_on_Hf": 0.5}}, "Si_O_Si_bridges": 42, "oxygens_on_one_Si": 12, "O_O_bonds": 0}, "structure_from_the_learned_potentials": {"cell_angstrom": [10.5, 10.5, 29.0], "elements": "O Si O Si O O O Si Si Si Si O O O O O O O Si O O O O O O O O Si Si O O O Si Si Si Si O O O O O Si O Si Si O O Si O O O Si Si Si O O Si O O O O O O O O O O Si Si O O Si O O O O Hf O Hf O Hf O O O O O O O Hf O O O O Hf O Hf Hf Hf Hf Hf O O O O O O O O Hf Hf O O O O O O O O Hf Hf O O Hf O Hf O O Hf O Hf O Hf O O Hf O Hf O Hf Hf O Hf O O O O O O O O O Al O O O Lu Lu Al O Lu Lu Lu Lu O", "tags": "11100011011101111000110011011101001011001111000111100000000100000100000112211211111112122112122122112222121111211122211212222222211211212212112211111111111111111111", "positions_angstrom": [[7.389, 4.024, 12.35], [2.469, 1.579, 14.266], [6.576, 2.732, 9.948], [8.991, 2.382, 6.525], [5.299, 9.043, 7.424], [9.316, 6.219, 5.439], [1.99, 0.375, 13.274], [8.703, 0.528, 11.806], [4.609, 7.704, 8.007], [4.858, 7.157, 13.421], [4.144, 2.444, 12.022], [1.852, 10.44, 10.608], [9.418, 9.768, 7.786], [10.28, 0.791, 12.067], [7.171, 5.269, 10.054], [2.77, 7.071, 11.124], [4.206, 5.316, 9.729], [3.86, 3.095, 8.312], [1.38, 1.75, 6.884], [6.755, 5.609, 5.431], [3.747, 0.816, 14.958], [4.758, 7.805, 9.596], [10.026, 8.776, 5.438], [5.055, 3.831, 6.172], [5.031, 3.775, 11.655], [8.46, 1.055, 10.297], [8.08, 2.36, 7.879], [4.221, 6.687, 10.631], [0.435, 4.725, 10.593], [9.098, 6.949, 12.077], [10.437, 7.407, 7.637], [3.086, 2.769, 13.288], [5.292, 5.45, 6.105], [2.692, 6.386, 6.456], [2.693, 0.952, 9.634], [8.342, 5.941, 9.065], [9.549, 6.232, 17.788], [9.857, 5.619, 9.668], [0.071, 2.704, 6.797], [8.96, 0.892, 5.82], [0.846, 5.538, 12.025], [1.096, 10.389, 12.037], [9.988, 3.63, 11.269], [9.65, 8.319, 11.582], [9.948, 10.167, 6.288], [8.339, 5.241, 7.624], [8.464, 3.611, 5.606], [7.455, 1.61, 9.179], [8.498, 9.416, 11.824], [0.603, 8.801, 12.405], [3.283, 2.033, 10.697], [4.161, 2.634, 6.79], [5.199, 0.071, 7.939], [8.218, 5.172, 6.005], [0.951, 0.298, 6.286], [2.693, 2.35, 6.118], [10.4, 7.28, 6.006], [2.547, 5.174, 7.549], [3.906, 0.121, 8.917], [10.252, 8.583, 10.08], [8.208, 7.57, 8.906], [5.4, 6.366, 7.472], [3.919, 6.022, 5.422], [6.625, 0.3, 8.647], [1.715, 1.569, 8.447], [1.791, 4.293, 9.784], [4.995, 1.237, 6.813], [9.597, 8.398, 8.636], [3.162, 4.442, 8.877], [3.12, 7.67, 7.35], [1.366, 6.71, 5.604], [6.532, 4.015, 10.95], [5.514, 4.384, 18.012], [1.871, 9.737, 23.574], [1.872, 6.24, 23.578], [2.846, 2.727, 19.36], [4.084, 4.386, 19.414], [1.869, 2.737, 23.574], [6.72, 9.762, 17.462], [0.361, 6.209, 19.872], [4.048, 1.001, 19.445], [2.877, 9.826, 19.938], [5.354, 1.246, 17.87], [5.072, 6.282, 19.853], [7.888, 1.052, 17.78], [4.276, 4.49, 21.565], [5.988, 0.06, 15.744], [9.525, 4.495, 21.563], [3.022, 7.988, 23.15], [5.413, 9.873, 19.886], [0.081, 9.67, 19.983], [9.529, 7.987, 21.565], [0.236, 8.304, 17.834], [3.018, 0.988, 23.147], [6.797, 0.99, 21.761], [1.248, 6.372, 17.794], [0.436, 9.738, 22.045], [5.686, 6.239, 22.049], [4.211, 8.2, 19.477], [9.408, 7.844, 19.349], [9.522, 0.994, 21.562], [1.551, 4.49, 21.76], [9.562, 9.742, 23.513], [9.56, 2.742, 23.514], [8.063, 6.274, 19.718], [9.564, 6.239, 23.52], [7.666, 8.305, 16.556], [1.415, 2.031, 15.413], [1.505, 9.738, 18.483], [9.34, 4.684, 19.271], [6.801, 4.491, 21.759], [2.959, 5.286, 18.056], [0.375, 3.99, 17.971], [5.904, 2.908, 15.605], [4.272, 0.989, 21.564], [7.123, 6.239, 23.577], [4.313, 9.74, 23.522], [5.493, 8.181, 17.96], [9.555, 5.003, 16.074], [8.268, 0.99, 23.146], [2.637, 7.936, 18.22], [4.313, 6.237, 23.518], [8.272, 7.988, 23.149], [1.556, 7.989, 21.758], [3.018, 4.487, 23.148], [7.12, 2.741, 23.576], [6.803, 7.988, 21.76], [5.682, 2.74, 22.048], [7.122, 9.738, 23.575], [9.173, 0.746, 19.347], [9.118, 3.664, 14.637], [5.684, 9.738, 22.049], [2.781, 0.634, 17.738], [8.164, 9.426, 19.101], [0.433, 2.74, 22.045], [8.492, 2.738, 19.635], [8.27, 4.49, 23.148], [1.547, 0.989, 21.758], [1.761, 2.464, 17.389], [0.435, 6.24, 22.049], [5.506, 2.714, 19.933], [6.858, 2.749, 18.283], [4.278, 7.995, 21.567], [4.31, 2.739, 23.517], [3.959, 6.027, 14.196], [0.301, 1.058, 18.259], [8.083, 4.263, 17.6], [8.751, 6.292, 14.823], [3.838, 8.446, 13.354], [6.203, 7.871, 14.037], [3.554, 2.932, 16.616], [4.803, 1.572, 16.174], [5.099, 1.261, 12.556], [0.92, 5.772, 15.919], [7.795, 1.015, 13.022], [7.339, 2.715, 14.03], [5.203, 10.087, 13.809], [7.303, 7.187, 15.244], [5.229, 6.614, 11.916], [9.284, 4.993, 12.781], [4.568, 4.698, 15.901], [6.605, 6.301, 18.081], [1.981, 7.038, 12.942], [6.265, 5.974, 16.009]]}, "structure_after_r2SCAN": {"cell_angstrom": [10.5, 10.5, 29.0], "elements": "O Si O Si O O O Si Si Si Si O O O O O O O Si O O O O O O O O Si Si O O O Si Si Si Si O O O O O Si O Si Si O O Si O O O Si Si Si O O Si O O O O O O O O O O Si Si O O Si O O O O Hf O Hf O Hf O O O O O O O Hf O O O O Hf O Hf Hf Hf Hf Hf O O O O O O O O Hf Hf O O O O O O O O Hf Hf O O Hf O Hf O O Hf O Hf O Hf O O Hf O Hf O Hf Hf O Hf O O O O O O O O O Al O O O Lu Lu Al O Lu Lu Lu Lu O", "tags": "11100011011101111000110011011101001011001111000111100000000100000100000112211211111112122112122122112222121111211122211212222222211211212212112211111111111111111111", "positions_angstrom": [[7.406, 3.885, 12.428], [2.734, 1.628, 14.094], [6.682, 2.66, 10.008], [8.991, 2.382, 6.525], [5.299, 9.043, 7.424], [9.316, 6.219, 5.439], [2.079, 0.377, 13.291], [8.798, 0.519, 11.674], [4.609, 7.704, 8.007], [5.031, 7.418, 13.196], [4.181, 2.514, 11.793], [1.895, 10.452, 10.629], [9.418, 9.768, 7.786], [10.334, 0.79, 12.122], [7.257, 5.221, 10.116], [2.891, 6.987, 11.28], [4.224, 5.339, 9.675], [3.86, 3.095, 8.312], [1.38, 1.75, 6.884], [6.755, 5.609, 5.431], [4.126, 0.984, 14.707], [4.715, 7.837, 9.592], [10.026, 8.776, 5.438], [5.055, 3.831, 6.172], [5.066, 3.855, 11.527], [8.631, 1.0, 10.155], [8.08, 2.36, 7.879], [4.281, 6.669, 10.613], [0.456, 4.735, 10.553], [9.054, 7.0, 11.938], [10.437, 7.407, 7.637], [3.207, 2.833, 13.099], [5.292, 5.45, 6.105], [2.692, 6.386, 6.456], [2.69, 0.954, 9.605], [8.342, 5.941, 9.065], [10.019, 6.613, 17.368], [9.873, 5.634, 9.654], [0.071, 2.704, 6.797], [8.96, 0.892, 5.82], [0.829, 5.575, 11.993], [1.168, 10.387, 12.061], [10.015, 3.618, 11.205], [9.738, 8.329, 11.525], [9.948, 10.167, 6.288], [8.339, 5.241, 7.624], [8.464, 3.611, 5.606], [7.509, 1.568, 9.154], [8.583, 9.424, 11.757], [0.657, 8.796, 12.403], [3.196, 2.15, 10.572], [4.161, 2.634, 6.79], [5.199, 0.071, 7.939], [8.218, 5.172, 6.005], [0.951, 0.298, 6.286], [2.693, 2.35, 6.118], [10.4, 7.28, 6.006], [2.547, 5.174, 7.549], [3.906, 0.121, 8.917], [10.339, 8.585, 10.037], [8.208, 7.57, 8.906], [5.4, 6.366, 7.472], [3.919, 6.022, 5.422], [6.625, 0.3, 8.647], [1.715, 1.569, 8.447], [1.81, 4.315, 9.784], [4.995, 1.237, 6.813], [9.597, 8.398, 8.636], [3.162, 4.442, 8.877], [3.12, 7.67, 7.35], [1.366, 6.71, 5.604], [6.616, 3.952, 10.974], [5.951, 4.797, 17.66], [2.315, 10.121, 23.138], [2.316, 6.624, 23.142], [3.276, 3.107, 18.994], [4.515, 4.754, 19.006], [2.313, 3.121, 23.138], [7.218, 10.132, 16.973], [0.817, 6.601, 19.443], [4.488, 1.356, 19.044], [3.308, 10.177, 19.548], [5.804, 1.454, 17.493], [5.488, 6.679, 19.418], [8.374, 1.447, 17.27], [4.72, 4.874, 21.129], [6.559, 0.552, 15.266], [9.97, 4.879, 21.128], [3.466, 8.372, 22.714], [5.849, 10.238, 19.522], [0.506, 10.026, 19.549], [9.973, 8.371, 21.129], [0.688, 8.69, 17.368], [3.462, 1.372, 22.711], [7.241, 1.374, 21.325], [1.686, 6.752, 17.325], [0.88, 10.122, 21.609], [6.131, 6.623, 21.613], [4.658, 8.589, 19.048], [9.864, 8.228, 18.887], [9.967, 1.378, 21.126], [1.995, 4.874, 21.324], [10.006, 10.126, 23.077], [10.004, 3.126, 23.078], [8.511, 6.676, 19.285], [10.008, 6.623, 23.084], [8.076, 8.6, 16.096], [1.734, 2.182, 15.247], [1.952, 10.1, 18.083], [9.753, 5.075, 18.864], [7.245, 4.875, 21.323], [3.404, 5.6, 17.551], [0.804, 4.418, 17.543], [6.442, 3.198, 15.611], [4.716, 1.373, 21.128], [7.567, 6.623, 23.142], [4.757, 10.124, 23.086], [5.924, 8.633, 17.524], [9.994, 5.26, 15.72], [8.712, 1.374, 22.71], [3.069, 8.277, 17.833], [4.757, 6.621, 23.082], [8.716, 8.372, 22.713], [2.0, 8.373, 21.322], [3.463, 4.871, 22.712], [7.564, 3.125, 23.14], [7.247, 8.372, 21.324], [6.127, 3.124, 21.612], [7.566, 10.122, 23.139], [9.587, 1.152, 18.902], [9.5, 3.796, 14.479], [6.128, 10.122, 21.613], [3.223, 1.0, 17.393], [8.61, 9.81, 18.612], [0.877, 3.124, 21.609], [8.916, 3.118, 19.172], [8.714, 4.874, 22.712], [1.991, 1.373, 21.322], [2.184, 2.834, 17.074], [0.879, 6.624, 21.613], [5.926, 3.078, 19.477], [7.244, 3.124, 17.734], [4.722, 8.379, 21.131], [4.754, 3.123, 23.081], [4.136, 6.346, 14.083], [0.765, 1.479, 17.953], [8.508, 4.681, 17.196], [9.073, 6.469, 14.516], [4.112, 8.742, 13.128], [6.463, 8.094, 13.702], [3.984, 3.2, 16.23], [5.191, 1.842, 15.836], [5.102, 1.263, 12.115], [1.35, 6.197, 15.416], [7.747, 0.99, 12.789], [7.82, 2.572, 14.093], [5.633, 10.294, 13.403], [7.651, 7.452, 14.812], [5.406, 6.66, 11.799], [9.237, 5.053, 12.586], [4.903, 5.05, 15.638], [7.029, 6.719, 17.658], [2.006, 6.96, 13.064], [6.601, 6.309, 15.645]]}, "run_times": ["melt and quench of 2 cells with the learned potential PET-MAD, 64 runs (164 atoms): 2,341 to 5,345 s each on 4 vCPUs (AMD EPYC, Intel Xeon).", "r²SCAN relaxation, 128 runs (164 atoms): 129 to 1,800 s each on 16 vCPUs (AMD EPYC, Intel Xeon).", "HSE06 single point, 4 runs (164 atoms): 453 to 1,175 s each on 16 vCPUs (AMD EPYC, Intel Xeon)."]}